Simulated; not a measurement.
{"material": "amorphous SiO₂/largely crystalline HfO₂ with an oxide layer of 75% Ga and 25% Nd", "family": "dipole layers between amorphous silica and largely crystalline hafnia", "design": {"dopant": "Ga", "codopant": "Nd", "share": 25}, "added_cations_1e14_per_cm2": {"Ga": 5.44, "Nd": 1.81}, "method": "Learned potentials made this structure. NEP89 quenched the two films, and PET-MAD relaxed them, and then, with every mass set to 25 u, melted the middle of the stack at 5000 K, held it at 3200 K for 4.5 ps, cooled it to 1400 K in 9 ps and then to 100 K, and relaxed it. r²SCAN in our DFT code at 500 eV (PAW, Γ point, dipole correction) then relaxed it for up to 12 steps, towards 0.12 eV/Å. Atoms tagged 0 stayed where the potentials put them, and those tagged 2 moved as one body. The undoped stacks' and crystalline oxides' values were calculated beforehand in our DFT code, with the same PAW files. A threshold shift is the vacuum step of a blank, which is the same stack with a layer of HfO₂, less this stack's. The learned potential is poor for open 4f shells, so it melted La in place of Nd, and only the DFT relaxation tells the two apart. There Nd is trivalent, with its 4f electrons held in the core, so their levels are left out of the gap.", "check_against_measurements": "This method missed its check: for six elements, differences between mean shifts were 0.32 V off, where 0.25 was allowed and predicting no change gives 0.44. That supports a large change's direction, and not its size. The other quantities are unchecked. No measured shift was compared for Ga. No measured shift was compared for Nd.", "limits": "There is no silicon channel, gate metal or fixed charge, and the layer was put at the interface by hand. The potentials have no explicit long-range electrostatics. PET-MAD's energies favour large dipoles more than r²SCAN's do, so it probably exaggerates differences between layers. The slab's free faces can set its gap. The melt's height is fixed by an assumed volume for each oxide, which the added thickness mostly repeats.", "note": "This is one small glass. Its step scatters from glass to glass by 0.6 to 1.2 V, depending on the layer, so only the mean of many is a prediction. A state's shares are as our DFT code divides it among the atoms, and another division would give other shares.", "caution": "Some of these results are doubtful; see the notes after them.", "zero_of_the_shifts": "The blank only adds HfO₂ to HfO₂, which should shift nothing, yet its vacuum step lies 0.26 ± 0.05 V from that of the stack with no layer, for an unknown cause. So the zero of these shifts is unsure by about that much, and those from the blank were mostly more negative than the measured ones. This layer's mean shift is negative from the blank and positive from the stack with no layer, so the calculation doesn't show which way it moves a threshold.", "threshold_shift_of_all_cells_V": {"mean": -0.177, "standard_error": 0.075, "cells": 128, "mean_from_the_stack_with_no_layer": 0.088}, "r2SCAN": {"vacuum_step_hafnia_less_silica_eV": -1.254, "slab_gap_eV": 3.733, "highest_filled_state_shares": {"O": 0.94, "Si": 0.0, "Hf": 0.06, "Ga": 0.0, "Nd": 0.0}, "lowest_empty_state_shares": {"O": 0.59, "Si": 0.05, "Hf": 0.1, "Ga": 0.24, "Nd": 0.03}, "threshold_shift_V": -0.316, "largest_force_left_eV_per_angstrom": 0.031, "dopants": {"Ga": {"effective_coordination_number": 3.85, "oxygen_bond_angstrom": 1.848, "share_of_its_oxygens_on_Si": 0.47, "share_of_its_oxygens_on_Hf": 0.37}, "Nd": {"effective_coordination_number": 7.33, "oxygen_bond_angstrom": 2.506, "share_of_its_oxygens_on_Si": 0.53, "share_of_its_oxygens_on_Hf": 0.4}}, "Si_O_Si_bridges": 41, "oxygens_on_one_Si": 14, "O_O_bonds": 0}, "structure_from_the_learned_potentials": {"cell_angstrom": [10.5, 10.5, 29.0], "elements": "O Si Si O O Si Si O O Si O O O O O O Si Si O O O O O Si O O O O O Si O O Si Si Si O O O O O Si O Si O O Si O Si O O O O O O Si Si Si O Si O Si O O O O O Si Si Si O O O O O O O Hf O O Hf Hf O Hf O Hf O O Hf O O O Hf O O Hf O Hf O O Hf O O O O Hf O O O Hf Hf O O O Hf O Hf O Hf O O O Hf O Hf O Hf O O O Hf O O Hf O O Hf O Hf O O O Hf O O Ga O O O O O O Ga Nd O Ga O Ga Ga O Ga O Nd O O", "tags": "01110110100100100000110011110000010110001101001101000110001101001101100012212112121121211212222111121122221221122221211121122112121112212211212211111111111111111111", "positions_angstrom": [[3.617, 1.126, 7.482], [10.449, 2.338, 11.497], [7.901, 9.852, 14.443], [8.826, 2.506, 11.836], [2.63, 7.328, 5.655], [4.44, 7.138, 12.894], [2.835, 1.732, 11.641], [6.095, 4.151, 5.892], [8.857, 8.75, 13.69], [1.507, 3.139, 6.278], [9.418, 0.23, 6.109], [1.639, 8.064, 10.062], [2.141, 4.634, 6.039], [0.182, 6.115, 6.101], [6.381, 2.983, 10.226], [10.441, 2.784, 5.946], [6.279, 2.517, 6.083], [1.749, 6.162, 6.431], [7.219, 9.412, 6.961], [8.988, 1.961, 8.032], [9.048, 5.496, 11.106], [6.392, 9.85, 13.821], [2.459, 2.173, 5.381], [8.832, 9.543, 7.062], [7.824, 0.844, 10.192], [0.46, 3.816, 11.844], [6.911, 6.526, 10.156], [3.489, 3.133, 12.057], [9.32, 8.074, 6.666], [2.61, 7.685, 8.751], [4.846, 8.746, 6.422], [6.202, 2.205, 7.682], [6.778, 5.261, 6.883], [10.411, 8.626, 13.299], [9.443, 6.507, 7.037], [10.401, 1.474, 10.107], [8.247, 4.976, 13.783], [1.699, 2.822, 7.873], [9.465, 6.393, 8.669], [7.808, 2.2, 5.631], [9.251, 1.692, 15.729], [4.866, 7.63, 11.398], [3.26, 8.761, 6.199], [9.288, 8.003, 10.472], [5.09, 1.649, 5.366], [9.194, 1.832, 6.407], [2.875, 1.618, 10.005], [0.308, 8.173, 10.974], [9.324, 9.931, 8.56], [3.7, 8.308, 13.766], [3.969, 6.852, 9.065], [2.619, 8.9, 7.676], [6.53, 4.688, 8.383], [0.323, 9.492, 11.96], [7.349, 2.055, 11.193], [3.077, 2.262, 8.509], [6.088, 8.315, 7.328], [6.265, 6.781, 6.838], [8.572, 6.558, 10.057], [0.213, 2.35, 15.384], [3.602, 1.123, 5.851], [6.455, 1.739, 12.458], [8.343, 5.433, 6.538], [1.749, 6.509, 8.039], [7.56, 9.359, 15.94], [9.226, 0.786, 17.12], [5.746, 3.326, 8.76], [9.142, 0.903, 9.249], [5.423, 7.227, 9.94], [5.972, 8.356, 8.961], [3.092, 10.142, 5.348], [4.138, 3.494, 8.609], [6.9, 6.288, 16.155], [0.269, 7.921, 21.628], [0.318, 9.672, 23.583], [9.436, 5.996, 19.254], [1.684, 9.67, 22.108], [9.15, 9.494, 19.61], [4.586, 1.307, 15.026], [6.932, 2.664, 22.126], [5.496, 1.009, 19.615], [5.521, 0.918, 21.638], [7.772, 6.394, 17.993], [2.776, 3.378, 14.965], [9.524, 4.414, 23.218], [4.425, 3.324, 17.477], [8.376, 9.668, 23.648], [0.274, 4.461, 19.51], [1.582, 4.423, 17.609], [8.044, 4.413, 21.84], [3.02, 9.451, 16.08], [6.932, 6.164, 22.126], [3.119, 9.668, 23.642], [8.378, 6.168, 23.648], [1.683, 2.669, 22.105], [3.753, 0.539, 18.807], [5.316, 7.807, 19.594], [6.994, 4.404, 18.079], [9.104, 7.89, 17.672], [6.936, 9.666, 22.122], [9.575, 3.136, 18.776], [1.464, 9.452, 19.866], [5.562, 2.664, 23.599], [5.517, 4.413, 21.64], [1.682, 6.17, 22.108], [2.798, 7.921, 21.824], [6.775, 0.838, 18.062], [8.047, 7.916, 21.835], [9.522, 7.916, 23.218], [5.487, 4.324, 19.468], [6.656, 6.219, 19.906], [5.518, 7.909, 21.639], [8.377, 2.663, 23.652], [9.524, 0.917, 23.217], [5.563, 6.162, 23.599], [10.439, 7.989, 19.427], [0.267, 4.419, 21.626], [2.355, 9.744, 18.074], [5.272, 4.171, 14.474], [1.247, 7.941, 17.788], [0.32, 2.67, 23.584], [2.812, 2.442, 18.467], [6.814, 2.642, 19.955], [4.265, 4.418, 23.22], [5.562, 9.666, 23.589], [2.59, 6.428, 18.022], [1.495, 6.199, 19.852], [2.801, 0.918, 21.822], [5.769, 6.845, 13.794], [4.266, 7.917, 23.22], [3.769, 8.246, 18.411], [8.145, 2.825, 16.061], [7.907, 2.591, 18.044], [2.797, 4.422, 21.824], [0.318, 6.168, 23.585], [9.927, 5.178, 12.877], [0.272, 0.924, 21.626], [4.267, 0.916, 23.219], [1.904, 1.122, 17.233], [1.591, 2.91, 19.94], [8.049, 0.916, 21.832], [8.134, 9.697, 17.95], [3.12, 2.669, 23.635], [3.12, 6.171, 23.639], [6.715, 5.39, 14.547], [0.244, 7.194, 12.461], [0.566, 5.253, 14.579], [4.24, 5.867, 19.085], [3.608, 0.576, 12.526], [4.278, 2.754, 19.889], [3.099, 6.602, 16.083], [1.143, 4.029, 15.724], [2.154, 0.792, 14.784], [8.82, 0.708, 14.485], [5.278, 0.778, 13.362], [6.207, 9.628, 20.026], [4.573, 3.012, 15.708], [2.41, 7.966, 15.092], [6.548, 8.08, 18.032], [3.624, 4.249, 13.441], [1.27, 1.54, 12.235], [5.436, 8.268, 15.761], [3.422, 5.9, 12.814], [0.898, 8.884, 14.537]]}, "structure_after_r2SCAN": {"cell_angstrom": [10.5, 10.5, 29.0], "elements": "O Si Si O O Si Si O O Si O O O O O O Si Si O O O O O Si O O O O O Si O O Si Si Si O O O O O Si O Si O O Si O Si O O O O O O Si Si Si O Si O Si O O O O O Si Si Si O O O O O O O Hf O O Hf Hf O Hf O Hf O O Hf O O O Hf O O Hf O Hf O O Hf O O O O Hf O O O Hf Hf O O O Hf O Hf O Hf O O O Hf O Hf O Hf O O O Hf O O Hf O O Hf O Hf O O O Hf O O Ga O O O O O O Ga Nd O Ga O Ga Ga O Ga O Nd O O", "tags": "01110110100100100000110011110000010110001101001101000110001101001101100012212112121121211212222111121122221221122221211121122112121112212211212211111111111111111111", "positions_angstrom": [[3.617, 1.126, 7.482], [10.436, 2.275, 11.498], [7.866, 9.736, 14.305], [8.818, 2.444, 11.829], [2.63, 7.328, 5.655], [4.42, 7.045, 12.785], [2.808, 1.642, 11.59], [6.095, 4.151, 5.892], [8.848, 8.605, 13.631], [1.507, 3.139, 6.278], [9.418, 0.23, 6.109], [1.627, 8.076, 10.044], [2.141, 4.634, 6.039], [0.182, 6.115, 6.101], [6.388, 2.976, 10.22], [10.441, 2.784, 5.946], [6.279, 2.517, 6.083], [1.749, 6.162, 6.431], [7.219, 9.412, 6.961], [8.988, 1.961, 8.032], [9.067, 5.472, 11.065], [6.368, 9.699, 13.653], [2.459, 2.173, 5.381], [8.832, 9.543, 7.062], [7.806, 0.821, 10.161], [0.469, 3.75, 11.827], [6.904, 6.501, 10.141], [3.493, 3.027, 11.978], [9.32, 8.074, 6.666], [2.61, 7.685, 8.751], [4.846, 8.746, 6.422], [6.202, 2.205, 7.682], [6.778, 5.261, 6.883], [10.407, 8.588, 13.252], [9.443, 6.507, 7.037], [10.397, 1.437, 10.099], [8.272, 4.85, 13.675], [1.699, 2.822, 7.873], [9.465, 6.393, 8.669], [7.808, 2.2, 5.631], [9.238, 1.575, 15.537], [4.862, 7.641, 11.347], [3.26, 8.761, 6.199], [9.262, 7.992, 10.466], [5.09, 1.649, 5.366], [9.194, 1.832, 6.407], [2.847, 1.55, 9.961], [0.29, 8.164, 10.94], [9.324, 9.931, 8.56], [3.698, 8.203, 13.669], [3.969, 6.852, 9.065], [2.619, 8.9, 7.676], [6.53, 4.688, 8.383], [0.274, 9.48, 11.924], [7.338, 2.017, 11.175], [3.077, 2.262, 8.509], [6.088, 8.315, 7.328], [6.265, 6.781, 6.838], [8.561, 6.546, 10.042], [0.21, 2.223, 15.187], [3.602, 1.123, 5.851], [6.429, 1.663, 12.416], [8.343, 5.433, 6.538], [1.749, 6.509, 8.039], [7.487, 9.286, 15.8], [9.188, 0.685, 16.933], [5.746, 3.326, 8.76], [9.132, 0.895, 9.238], [5.425, 7.212, 9.912], [5.972, 8.356, 8.961], [3.092, 10.142, 5.348], [4.138, 3.494, 8.609], [6.901, 6.205, 15.96], [0.261, 7.824, 21.393], [0.31, 9.576, 23.348], [9.449, 5.906, 19.023], [1.676, 9.574, 21.873], [9.154, 9.414, 19.411], [4.563, 1.191, 14.895], [6.924, 2.567, 21.892], [5.484, 0.92, 19.389], [5.513, 0.822, 21.403], [7.774, 6.3, 17.787], [2.77, 3.257, 14.827], [9.516, 4.318, 22.984], [4.442, 3.25, 17.309], [8.368, 9.572, 23.413], [0.284, 4.37, 19.283], [1.601, 4.323, 17.429], [8.036, 4.317, 21.605], [3.086, 9.38, 15.928], [6.924, 6.068, 21.891], [3.111, 9.572, 23.408], [8.37, 6.071, 23.413], [1.675, 2.573, 21.87], [3.725, 0.453, 18.636], [5.314, 7.696, 19.374], [7.0, 4.308, 17.849], [9.071, 7.826, 17.476], [6.928, 9.569, 21.887], [9.585, 3.07, 18.521], [1.441, 9.354, 19.646], [5.554, 2.567, 23.364], [5.509, 4.317, 21.405], [1.674, 6.074, 21.873], [2.79, 7.824, 21.589], [6.727, 0.783, 17.818], [8.039, 7.819, 21.6], [9.514, 7.82, 22.983], [5.485, 4.219, 19.229], [6.669, 6.121, 19.682], [5.51, 7.813, 21.404], [8.369, 2.567, 23.417], [9.517, 0.821, 22.982], [5.555, 6.066, 23.364], [10.424, 7.905, 19.192], [0.259, 4.323, 21.392], [2.347, 9.67, 17.879], [5.264, 4.07, 14.326], [1.239, 7.855, 17.544], [0.312, 2.573, 23.349], [2.808, 2.357, 18.273], [6.811, 2.55, 19.723], [4.258, 4.321, 22.985], [5.554, 9.57, 23.354], [2.604, 6.355, 17.839], [1.501, 6.111, 19.632], [2.793, 0.822, 21.587], [5.759, 6.714, 13.654], [4.258, 7.82, 22.985], [3.724, 8.161, 18.284], [8.144, 2.729, 15.838], [7.908, 2.502, 17.823], [2.789, 4.326, 21.589], [0.31, 6.071, 23.35], [9.953, 5.143, 12.816], [0.264, 0.827, 21.391], [4.259, 0.82, 22.984], [1.904, 1.045, 17.023], [1.577, 2.807, 19.726], [8.041, 0.82, 21.597], [8.048, 9.604, 17.812], [3.112, 2.573, 23.4], [3.112, 6.074, 23.405], [6.719, 5.26, 14.393], [0.282, 7.17, 12.406], [0.584, 5.227, 14.531], [4.262, 5.786, 18.874], [3.567, 0.461, 12.448], [4.27, 2.664, 19.694], [3.179, 6.535, 15.92], [1.133, 3.896, 15.57], [2.186, 0.719, 14.656], [8.789, 0.585, 14.303], [5.253, 0.636, 13.244], [6.286, 9.536, 19.752], [4.59, 2.896, 15.55], [2.411, 7.907, 14.995], [6.499, 7.959, 17.793], [3.613, 4.173, 13.329], [1.257, 1.469, 12.225], [5.452, 8.117, 15.556], [3.423, 5.8, 12.635], [0.916, 8.879, 14.464]]}, "notes_on_the_results": {"known_limit": "Where our DFT code holds a lanthanide's 4f shell in the core, it uses pslibrary's PAW files with an added f projector. That projector was set by agreement with VASP, so a repeat in VASP isn't wholly independent. "}, "run_times": ["melt and quench of 2 cells with the learned potential PET-MAD, 64 runs (164 atoms): 2,640 to 5,559 s each on 4 vCPUs (AMD EPYC, Intel Xeon).", "r²SCAN relaxation in our DFT code, 128 runs (164 atoms): 117 to 1,167 s each on 16 vCPUs (AMD EPYC, Intel Xeon).", "HSE06 single point in our DFT code, 4 runs (164 atoms): 481 to 775 s each on 16 vCPUs (AMD EPYC, Intel Xeon)."]}